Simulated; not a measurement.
{"formula": "YUS4", "space_group": "C2/m", "property": "effective masses", "method": {"name": "r²SCAN+rVV10 without spin–orbit coupling or phonons, as the bare bands' conductivity masses, averaged over each edge's carriers at 300 K", "program": "The DFT code and BoltzTraP2 26.3.1"}, "notes": ["The layers lie in the bc plane.", "A carrier's mass is the harmonic mean over directions.", "The distance to the next band is the least at one k-point, among the states within 0.1 eV of the edge.", "The masses are averaged over magnetic domains.", "The moments are held in their order, which a real crystal may have lost at 300 K. Another order, even of nearly the same energy, can halve or double a heavy mass.", "Values are capped at 50 mₑ. A heavier mass is only rough, and the interpolation's noise can make it far too light.", "In reality an actinide's 5f bands are much changed by spin–orbit coupling and by correlation, which are left out, so the figures for any edge that is made of them are only a rough guide.", "The remaining notes are on the crystal's structure and ground state.", "A partly filled 5f shell has several states in r²SCAN, and a calculation can end in one that is up to 0.1 eV per atom above the lowest, with another gap and another ranking of the magnetic orders.", "The ground state's moments on uranium are the spins alone, without the orbital moments that spin–orbit coupling brings. The real moments on uranium, and their order, may be quite different, or they may vanish.", "r²SCAN puts the filled 5f levels of uranium too high and the empty ones too low, so the real gap may be much wider than r²SCAN's.", "With spin–orbit coupling a gap in r²SCAN+rVV10 is usually too narrow, so it needn't be nearer the real one than the gap without.", "r²SCAN+rVV10 can choose the wrong magnetic order, or give one to a crystal that really has none."], "caution": "Some of these results are doubtful; see the notes after them.", "structure": {"cell": {"a": 11.694, "b": 4.034, "c": 6.851, "beta": 101.82}, "sites": [["Y", "2a", 0, 0, 0], ["U", "2d", 0, 0.5, 0.5], ["S", "4i", 0.1197, 0, 0.3893], ["S", "4i", 0.3803, 0, 0.1392]], "relaxed_in": "r²SCAN+rVV10", "starting_structure": "a calculated one from the Alexandria database"}, "values": {"electron_mass_mₑ": 12, "electron_masses_by_direction_mₑ": {"at 19° from the normal to the bc plane": 18, "across that direction": 10}, "electron_mass_within_layers_mₑ": 10, "electron_density_of_states_mass_mₑ": 8.3, "effective_density_of_conduction_states_at_300_K_per_cm3": 6e+20, "distance_to_the_next_conduction_band_of_its_spin_eV": 0.0, "hole_mass_mₑ": "over 50", "hole_masses_by_direction_mₑ": {"along a": 28, "along b": "over 50", "normal to the ab plane": "over 50"}, "hole_mass_within_layers_mₑ": "over 50", "hole_density_of_states_mass_mₑ": 23, "effective_density_of_valence_states_at_300_K_per_cm3": 2.7e+21, "distance_to_the_next_valence_band_of_its_spin_eV": 0.21}, "ground_state": {"method": "r²SCAN+rVV10", "program": "dft", "energy_above_hull_meV_per_atom": 75, "magnetic_order": "antiferromagnetic"}, "notes_on_the_results": {"notes": ["Holes: 28.1 mₑ along a, 160 along b and 770 normal to the ab plane, with a harmonic mean of 70. Within the layers the mass runs from 160 mₑ along b to 350 along c, with a harmonic mean of 220. Their density-of-states mass, with all bands and valleys, is 22.7 mₑ. At the edge's own wavevector, the next band of its spin lies 0.68 eV lower. Among the states within 0.1 eV of the edge, that vertical distance falls to about 0.21 eV.", "The gap of these bands, 1.11 eV, is well under HSE06's, 2.21, so their edges may be other states than the real ones, or have other shapes.", "The magnetic cell is twice as large as the crystal's primitive cell. That folds the bands, so the next band can be the same one, brought from another wavevector."], "on_the_method": {"known_error": "We have no test on magnets or on bands as narrow as its electrons' and holes', whose masses depend strongly on the functional, and whose real carriers often hop as small polarons."}}, "run_times": {"this_property": ["r²SCAN+rVV10 single point with band energies, 5 runs (12 atoms, 144 k-points, spin-polarised): from 13 s (bands at 1 k-point) to 86 s (bands at 320 k-points) on 16 vCPUs, summing to 4.3 min.", "BoltzTraP2, band interpolation and Boltzmann transport (12 atoms, 12 bands, 364 irreducible k-points): 8 s on 4 vCPUs (AMD EPYC).", "Together these used 69 vCPU-minutes."]}}